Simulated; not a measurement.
{"formula": "MgTa2S4", "space_group": "Imm2", "property": "infrared spectrum", "method": {"name": "r²SCAN, from the harmonic vibrations at Γ and the Born charges", "program": "dft", "known_error": "In our tests of r²SCAN on 200 measured infrared and Raman lines of 41 crystals, half of the frequencies were within 1.6% and nine in ten within 7%, soft ones worst, but no intensity was compared with a measurement."}, "notes": ["By symmetry, the optical modes are 3A2, seen in Raman spectra alone; and 6A1 + 3B1 + 6B2, seen in both Raman and infrared spectra.", "Only a few kinds of bond are examined in naming a mode's motion, so it may also stretch others.", "The lines are at their harmonic, transverse frequencies. Stability away from Γ wasn't calculated. Intensities are areas, averaged over directions and for a mole of the formula as it's written. A relative one has the largest as 100, and is null where symmetry forbids the line. Brackets give the direction of the field that is absorbed. Only the main shares of the kinetic energy are given.", "The values leave out spin–orbit coupling.", "The remaining notes are on the crystal's structure and ground state.", "The crystal lies 50 meV per atom above another structure of this formula, one from our own calculations in space group Pnnm."], "caution": "Some of these results are doubtful; see the notes after them.", "structure": {"cell": {"a": 3.345, "b": 13.377, "c": 5.734}, "sites": [["Mg", "2a", 0, 0, 0], ["Ta", "4d", 0, 0.2522, 0.0098], ["S", "4d", 0, 0.1326, 0.677], ["S", "4d", 0, 0.3687, 0.674]], "relaxed_in": "r²SCAN", "starting_structure": "a calculated one, made by putting other elements into a structure from the Materials Project or the Crystallography Open Database and relaxing it with the learned potential PET-OMat"}, "values": {"infrared_active_lines": 15, "strongest_line_cm-1": null}, "ground_state": {"method": "r²SCAN", "program": "dft", "energy_above_hull_meV_per_atom": 50, "magnetic_order": "none"}, "notes_on_the_results": {"notes": ["In r²SCAN the gap is only 0.29 eV, under the 0.3 eV that we ask of an infrared spectrum. So the spectrum's numbers are only as calculated, and none but the number of lines counts as a value.", "The Born charges, as means over directions and each element's atoms, are 2.70 for Mg, 0.21 for Ta and −0.78 for S. A line's dipole needn't follow from the mean Born charges, since their principal values run from 1.94 to 4.17 for Mg and from −1.44 to −0.31 for S.", "The remaining notes are on the crystal's structure and ground state.", "In r²SCAN, a gap as narrow as this crystal's is often half the real one, or less."]}, "run_times": {"this_property": ["r²SCAN DFPT Γ-point phonons, permittivity and Born charges with their ground state (7 atoms, 432 k-points, further k-points of its own for the field's response): 45 s on 16 vCPUs (AMD EPYC)."]}}